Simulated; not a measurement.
{"formula": "Sr3CaSn16", "space_group": "Imm2", "property": "relaxed structure and formation energy", "method": {"name": "r²SCAN", "program": "dft", "known_error": "On alloys and other crystals with few anions or none in our tests, it missed measured formation enthalpies by 0.05 eV per atom and volumes by 1.5% on average. Its competing phases and elements may have used any of our builds. Put on one zero, their energies agreed within 0.13 meV per atom in nine of ten, but about one magnetic run in fifty ended in another state."}, "notes": ["A learned potential took the relaxation's first steps, and DFT finished it. No distortion of lower symmetry was looked for, except any that an order of spins or orbitals brings, so the crystal may be unstable against one.", "The values with spin–orbit coupling rest on a further run, with no atom moved. All the others leave it out.", "The hull is built from a list of measured and predicted phases of these elements, in the same method. Most of those were relaxed by a learned potential and then loosely by DFT, which in a few left the potential's cell as it was.", "The states at the Fermi level are averaged over about 0.1 eV.", "A label such as Sr1 counts that element's sites, in the structure's order.", "The formation energy is relative to fcc Sr (ferromagnetic in r²SCAN, unlike the real metal; the moments lower that metal by about 8 meV per Sr atom), fcc Ca and grey Sn.", "Our list of phases has no other structure of this formula, so none was compared.", "The relaxed crystal is itself among the listed phases, one from the Materials Project.", "r²SCAN puts grey tin, the reference for Sn, about 0.1 eV per atom too far below white tin, the metal (against the real difference in Mehl et al., arXiv:2010.07168). So a metal's formation energy can be about 0.1 eV too high for each Sn atom, as our fit to measured intermetallics also finds, with a wide scatter. That changes its energy above the hull only where elemental Sn is a competing phase."], "structure": {"cell": {"a": 4.618, "b": 14.166, "c": 17.497}, "sites": [["Sr", "2a", 0, 0, 0], ["Sr", "4d", 0, 0.25, 0.2239], ["Ca", "2b", 0, 0.5, 0.9997], ["Sn", "2a", 0, 0, 0.2028], ["Sn", "2b", 0, 0.5, 0.2014], ["Sn", "4d", 0, 0.1025, 0.8103], ["Sn", "4d", 0, 0.1184, 0.6095], ["Sn", "4d", 0, 0.1429, 0.4193], ["Sn", "4d", 0, 0.2533, 0.0242], ["Sn", "4d", 0, 0.3484, 0.4187], ["Sn", "4d", 0, 0.378, 0.6126], ["Sn", "4d", 0, 0.398, 0.811]], "relaxed_in": "r²SCAN", "before_relaxation": {"source": "a calculated one from the Materials Project", "space_group": "Imm2", "cell": {"a": 4.759, "b": 14.128, "c": 17.396}, "sites": [["Sr", "2a", 0, 0, 0], ["Sr", "4d", 0, 0.2497, 0.224], ["Ca", "2b", 0, 0.5, 0.9998], ["Sn", "2a", 0, 0, 0.2019], ["Sn", "2b", 0, 0.5, 0.2004], ["Sn", "4d", 0, 0.1047, 0.8078], ["Sn", "4d", 0, 0.1234, 0.6105], ["Sn", "4d", 0, 0.1435, 0.417], ["Sn", "4d", 0, 0.2514, 0.0218], ["Sn", "4d", 0, 0.3542, 0.4159], ["Sn", "4d", 0, 0.3751, 0.6119], ["Sn", "4d", 0, 0.3959, 0.8089]]}}, "values": {"formation_energy_eV_per_atom": -0.285, "energy_above_hull_meV_per_atom": 69, "cohesive_energy_eV_per_atom": 3.27, "band_gap_eV": 0.0, "states_at_fermi_level_per_eV_per_atom": 0.52, "unenhanced_sommerfeld_coefficient_mJ_per_K2_per_mol_of_atoms": 1.22, "density_g_per_cm3": 6.39, "volume_Å3_per_atom": 28.61, "magnetic_order": "none", "formation_energy_with_spin_orbit_eV_per_atom": -0.285, "band_gap_with_spin_orbit_eV": 0.0, "states_at_fermi_level_with_spin_orbit_per_eV_per_atom": 0.51, "dimensions_of_bonding": 3, "is_polar": true, "nearest_neighbours_Å": {"Sn–Sn": 2.89, "Ca–Sn": 3.38, "Sr–Sn": 3.46}, "neighbours": {"Sr1 and Sr2": "13 Sn at 3.46 to 3.74 Å", "Ca": "13 Sn at 3.38 to 3.61 Å", "Sn1": "8 Sn (4 at 3.29 and 4 at 3.32 Å) and 3 Sr (1 at 3.55 and 2 at 3.56 Å)", "Sn2 and Sn6": "8 Sn at 3.28 to 3.34 Å, 1 Ca at 3.52 to 3.53 Å and 2 Sr at 3.49 to 3.61 Å", "Sn3": "6 Sn at 2.91 to 3.52 Å and 3 Sr (2 at 3.46 and 1 at 3.62 Å)", "Sn4": "8 Sn at 3.28 to 3.68 Å, 2 Ca at 3.44 Å and 2 Sr at 3.58 Å", "Sn5": "6 Sn at 2.91 to 3.35 Å, 2 Ca at 3.38 Å and 1 Sr at 3.74 Å", "Sn7": "6 Sn at 2.91 to 3.42 Å and 3 Sr (2 at 3.46 and 1 at 3.68 Å)", "Sn8": "8 Sn at 3.29 to 3.68 Å and 4 Sr (2 at 3.49 and 2 at 3.52 Å)", "Sn9": "6 Sn at 2.89 to 3.48 Å, 2 Sr at 3.47 Å and 1 Ca at 3.61 Å"}, "lowest_mixture_of_other_formulas": [{"formula": "SrSn2", "space_group": "P6_3mc", "share_of_atoms": 0.45, "formation_energy_eV_per_atom": -0.604, "structure_is_by_analogy": true}, {"formula": "Sn", "share_of_atoms": 0.4}, {"formula": "CaSn2", "space_group": "R-3m", "share_of_atoms": 0.15, "formation_energy_eV_per_atom": -0.548, "structure_is_by_analogy": true}], "energy_above_that_mixture_meV_per_atom": 69}, "notes_on_the_results": {"notes": ["No moments survive from a start with parallel spins."]}, "run_times": {"relaxation_and_ground_state": ["r²SCAN single point (20 atoms, 24 k-points, spin-polarised): 97 s on 4 vCPUs (Intel Xeon).", "r²SCAN single point, 3 runs (20 atoms): from 20 s (81 k-points, light settings) to 39 s (192 k-points) on 16 vCPUs (Intel Xeon), summing to 92 s.", "r²SCAN relaxation (20 atoms, 81 k-points, 4 steps): 60 s on 16 vCPUs (Intel Xeon).", "r²SCAN single point with band energies (20 atoms, 81 k-points, bands at 100 k-points): 61 s on 16 vCPUs (Intel Xeon).", "r²SCAN single point with density of states (20 atoms, 48 k-points, 384-point k-mesh for the density of states): 45 s on 16 vCPUs (Intel Xeon).", "r²SCAN+SOC single point with density of states (20 atoms, 48 k-points, 384-point k-mesh for the density of states): 2.7 min on 16 vCPUs (Intel Xeon).", "Together these used 2.0 vCPU-hours."]}}